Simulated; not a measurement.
{"series": "Guests put into the same voids of amorphous Ru₅₀Ta₅₀, in which only the guest changes", "guest": "Mg", "host": "amorphous Ru₅₀Ta₅₀", "what": "One extra Mg atom, put in turn into each cell's roomiest void and the roomiest that lies 4.5 Å or more from that, and the lowest way that was found out of the place in which it comes to rest. That can be the site of a host atom, which it has pushed away. These are single hops, often uphill or with neighbours moving too, and not a path across the film.", "method": "Plane-wave PAW DFT in our DFT code, in neutral cells at the host's own lattice, with a Gaussian smearing of 0.1 eV and no vibrational terms. r²SCAN relaxed the atoms to about 0.025 eV/Å, and ran climbing-image elastic bands to 0.06, at the one k-point (¼, ¼, ¼) and without the program's default test that a top has only one unstable direction. Its energies are single points with a search for lower electronic states, on a shifted 2×2×2 mesh, with a smooth cutoff centred on 510 eV, and are extrapolated to no smearing. PBEsol and RPBE have the same structures, scaled to the host's volume in that functional, with no relaxation or search of their own, so a very low barrier can come out negative. They start from r²SCAN's state, or for a foreign guest from V to Ni afresh, with a moment on it.", "search": "The learned potential PET-MAD-S 1.6 let the guest fall, up to six times, to any lower state that it found within 2 Å or behind a barrier under 0.3 eV. It then pulled it in up to 16 directions until it rested in a well 2 Å or more away, and relaxed up to six of those paths. r²SCAN ran up to four of the lowest. From r²SCAN's start, another learned potential then made bands to up to 32 points around the guest, and r²SCAN ran up to three of the lowest. Where r²SCAN met a lower start, both searches proposed again from there, for up to six rounds in all. r²SCAN's lowest band from the last start that moves the guest 1.8 Å or more is given, with any that ends in a well preferred. In 1 of the voids a like guest's result pointed to a much lower path or site, so its path, or its whole structure with this guest in its place, was tried too, with more rounds from any lower start. ", "definitions": "The solution energy is the cell's with the guest, less the host's and that of an atom of the guest's element. Where the host relaxed to a lower state once the guest was taken out, that state is the reference (host_settled_by_eV). The barrier is the path's top over its start, and the top over the element is the sum of those two. Any settling of the glass along the path counts in its top and end. An element's reference is its crystal, relaxed in each functional: hexagonal close-packed Mg. A rate is (kT/h) exp(−barrier/kT), with that prefactor assumed, for a guest that is already at the start. It ignores the hop back, and so is no rate of diffusion. Neighbours lie within 0.45 Å of the sum of the two covalent radii. Charges and volumes are Bader's, and are null where the program warned of unstable basins at or beside the guest, and for Be, whose charges proved erratic. Moments are Hirshfeld's, and in a host that is otherwise no magnet a small one on the cell alone may be an artefact. atoms_near lists those within 3.6 Å of the guest, by their x, y and z from it in Å. band is at the one k-point, and gives each image's distance of the guest from its start in Å, and its energy in eV. Of the other bands, an unfinished one was usually stopped as too high, so its top is no saddle, and one to no well ends under 0.05 eV below its top. band's_warnings are the program's own codes. estimated_change_at_a_relaxed_volume_eV comes from the pressures and the bulk modulus, and isn't included in any value.", "lab_check": "This missed its check. In 16 scored cases in glasses of metals alone, the main method's mean barrier was on average 48% from the measured activation energy of diffusion (Hahn et al., 1987; Dörner and Mehrer, 1991; Sharma et al., 1994; Faupel et al., 2003; Rigoni et al., 2024), and too low in all, where our mark was 20%. So these single hops' barriers and rates shouldn't be taken for those of long-range diffusion. Changes between guests in one glass were off by a mean of 0.18 eV, or 65% of their measured size, and 8 of the 8 over 0.3 eV had the right sign. Ag's mean barrier in CuZr was 32% over a doubtful measurement that we had set aside beforehand. No solution energy was checked.", "known_errors": "Sites differ, so in nitrides and carbides a case's mean solution energy has a standard error of about 0.24 eV (34% of its typical size), and its mean barrier one of 0.23 eV (18%). In other hosts those are 0.16 eV (26%) and 0.18 eV (16%). A missed path leaves a barrier too high, and a missed site leaves a solution energy too high and usually its barrier too low. A settling of the glass that no run exposed counts as binding, and leaves a solution energy too low. The later rounds of the search lowered the first round's top by over 0.1 eV in 161 of 791 voids. In 5% of hops the motion across the top is chiefly the host's, so the barrier of the guest's own step may differ. In 15 cases, a search twice as hard from another seed moved 90 solution energies by a mean of 0.24 eV (31% of their mean size): 22 down and 14 up by over 0.1 eV, and at worst by 2.0. It moved 88 barriers by a mean of 0.29 eV (22% of their mean size): 22 down and 24 up by over 0.1 eV, and at worst by 2.5. It moved those 15 cases' mean barriers by a mean of 0.16 eV (12% of their mean size). Going from the one k-point to the mesh moved 1309 barriers of voids and vacancies by a mean of 0.05 eV (5% of their mean size), and a 3×3×3 mesh then moved 16 voids' barriers by a mean of 0.02 eV (1% of their mean size). VASP's r²SCAN, on the same structures, differed from 23 barriers by a mean of 0.005 eV (0.5% of their mean size). The test of a top's order left 13 voids' barriers unchanged, 12 of them in metallic glasses. Three more, in trial cells of nitrides, gave no comparison, as the repeat found a lower start. No larger cell was tried.", "the_host": {"cells": "3 periodic cells with no surface, chosen from four or five for a low energy and no strong Bragg peak, though so small a cell can be partly ordered or demixed. Learned potentials quenched them from the melt (NEP89, under 1 GPa, at about 9 K/ps; PET-MAD-S 1.6 at about 60 and 70 K/ps). The learned PET-MAD-S 1.6 annealed each briefly and kept whichever of 550 or more local disturbances, swaps of unlike atoms among them, lowered it, and r²SCAN relaxed it to about zero stress. Such a glass can still settle further, and a deposited film can be more porous, less pure or crystalline.", "atoms_in_a_cell": {"Ru": 50, "Ta": 50}, "in_r²SCAN_without_spin": {"density_g_cm3": 14.5, "one_cell's_rough_bulk_modulus_GPa": 250, "states_at_the_Fermi_level_per_eV_and_atom": 0.72, "mean_Bader_charges_e": {"Ru": -1.0, "Ta": 1.0}}}, "over_the_voids": {"solution_energy_eV": {"count": 6, "mean": {"r²SCAN": 0.88, "PBEsol": 0.91, "RPBE": 0.87}, "r²SCAN's_range": [-0.36, 1.58], "r²SCAN's_standard_error": 0.29, "methods'_agreement_beyond_0.05_eV": {"on_each_member's_sign": {"agree": 6, "disagree": 0}, "on_each_pair's_order": {"agree": 14, "disagree": 1}}}, "barrier_eV": {"count": 6, "mean": {"r²SCAN": 1.52, "PBEsol": 1.52, "RPBE": 1.39}, "r²SCAN's_range": [0.92, 2.47], "r²SCAN's_standard_error": 0.24, "methods'_agreement_beyond_0.05_eV": {"on_each_member's_sign": {"agree": 6, "disagree": 0}, "on_each_pair's_order": {"agree": 14, "disagree": 0, "too_close_to_tell": 1}}}, "top_over_the_element_eV": {"count": 6, "mean": {"r²SCAN": 2.4, "PBEsol": 2.43, "RPBE": 2.26}, "r²SCAN's_range": [2.0, 2.64], "r²SCAN's_standard_error": 0.11, "methods'_agreement_beyond_0.05_eV": {"on_each_member's_sign": {"agree": 6, "disagree": 0}, "on_each_pair's_order": {"agree": 10, "disagree": 0, "too_close_to_tell": 5}}}}, "voids": [{"cell": 1, "solution_energy_eV": {"r²SCAN": 0.62, "PBEsol": 0.6, "RPBE": 0.62}, "barrier_eV": {"r²SCAN": 1.8, "PBEsol": 1.91, "RPBE": 1.7}, "top_over_the_element_eV": {"r²SCAN": 2.42, "PBEsol": 2.5, "RPBE": 2.32}, "end_over_start_eV": {"r²SCAN": 0.96, "PBEsol": 0.81, "RPBE": 0.82}, "log10_of_the_hop's_rate_per_s": {"100 °C": {"r²SCAN": -11.4, "PBEsol": -12.9, "RPBE": -10.0, "spread": 2.9}, "400 °C": {"r²SCAN": -0.3, "PBEsol": -1.1, "RPBE": 0.4, "spread": 1.5}}, "in_r²SCAN": {"start's_distance_from_the_void_Å": 1.1, "at_the_start": {"neighbours": {"Ru": {"count": 7, "shortest_Å": 2.47, "mean_Å": 2.83}, "Ta": {"count": 7, "shortest_Å": 2.69, "mean_Å": 3.0}}, "charge_e": 1.56, "volume_Å³": 4.9, "moment_μB": 0.0, "atoms_near": "Ru 1.27 -1.78 1.15; Ta -1.61 1.84 -1.12; Ru 1.96 1.74 -0.65; Ru -1.48 -0.87 -2.13; Ru 0.87 0.92 2.44; Ta -1.05 -0.88 2.44; Ta 0.85 0.31 -2.66; Ru -2.83 -0.57 0.32; Ta -1.25 -2.73 0.06; Ta 0.06 2.92 0.95; Ru -1.91 1.58 1.89; Ru 0.92 -2.44 -1.75; Ta 2.83 -1.12 -0.95; Ta 3.11 0.39 1.41"}, "host_atoms_displaced_over_1_Å_at_the_start": {"Ru": 1}, "rise_in_the_cell's_pressure_on_insertion_GPa": 2.15, "estimated_change_at_a_relaxed_volume_eV": {"solution_energy": -0.09, "barrier": -0.15}, "at_the_top": {"neighbours": {"Ru": {"count": 4, "shortest_Å": 2.43, "mean_Å": 2.58}, "Ta": {"count": 7, "shortest_Å": 2.71, "mean_Å": 3.14}}, "charge_e": 1.53, "volume_Å³": 5.4, "moment_μB": 0.0, "atoms_near": "Ru 0.75 -1.60 1.67; Ru 1.78 1.74 0.02; Ru -1.87 -1.03 -1.30; Ta -2.06 1.75 -0.11; Ru 0.65 -2.67 -0.92; Ta 0.39 -0.97 -2.78; Ta 2.67 -1.29 -0.35; Ta -0.10 2.72 1.67; Ta -1.66 -2.84 0.65; Ta 2.66 0.24 2.08; Ta -1.38 -0.90 2.97; Ru -3.24 -0.73 1.07; Ru -0.55 3.00 -1.91"}, "moving_most_across_the_top": "the guest", "at_the_end": {"neighbours": {"Ru": {"count": 7, "shortest_Å": 2.57, "mean_Å": 2.73}, "Ta": {"count": 5, "shortest_Å": 2.82, "mean_Å": 3.06}}, "charge_e": 1.56, "volume_Å³": 5.1, "moment_μB": 0.0}, "jump_Å": 3.02, "neighbours_left_behind": 9, "other_atoms_that_moved_over_1_Å": ["Ta 1.5", "Ru 1.2", "Ru 1.1", "Ta 1.1", "Ta 1.0", "Ru 1.0"], "band": [[0.0, 0.0], [0.1, 0.27], [0.1, 0.92], [0.3, 1.67], [0.8, 1.8], [1.7, 1.54], [2.1, 1.57], [2.4, 1.76], [2.9, 1.67], [3.2, 1.22], [3.0, 0.85]], "other_bands'_tops_eV": ["2.06 (unfinished)", "2.06 (unfinished)", "2.91 (unfinished)"], "moved_with_spin": false, "rise_in_the_cell's_pressure_from_start_to_top_GPa": 1.35}}, {"cell": 1, "solution_energy_eV": {"r²SCAN": 1.58, "PBEsol": 1.48, "RPBE": 1.5}, "barrier_eV": {"r²SCAN": 1.06, "PBEsol": 1.05, "RPBE": 0.95}, "top_over_the_element_eV": {"r²SCAN": 2.64, "PBEsol": 2.52, "RPBE": 2.45}, "end_over_start_eV": {"r²SCAN": -0.28, "PBEsol": -0.15, "RPBE": -0.25}, "log10_of_the_hop's_rate_per_s": {"100 °C": {"r²SCAN": -1.4, "PBEsol": -1.2, "RPBE": 0.1, "spread": 1.5}, "400 °C": {"r²SCAN": 5.2, "PBEsol": 5.3, "RPBE": 6.1, "spread": 0.9}}, "in_r²SCAN": {"start's_distance_from_the_void_Å": 0.4, "at_the_start": {"neighbours": {"Ru": {"count": 6, "shortest_Å": 2.42, "mean_Å": 2.63}, "Ta": {"count": 5, "shortest_Å": 2.6, "mean_Å": 2.92}}, "charge_e": 1.53, "volume_Å³": 4.7, "moment_μB": 0.0, "atoms_near": "Ru -0.47 -0.06 -2.38; Ru -1.74 -1.74 0.37; Ru 0.03 2.49 0.40; Ta 2.30 0.67 1.00; Ru 0.97 -1.72 1.80; Ta -2.23 1.26 0.90; Ta 0.52 -2.58 -0.78; Ru -0.32 0.76 2.66; Ru 2.20 -0.43 -1.84; Ta 1.12 2.02 -2.08; Ta -2.96 -0.29 -1.66"}, "host_atoms_displaced_over_1_Å_at_the_start": {}, "rise_in_the_cell's_pressure_on_insertion_GPa": 2.33, "estimated_change_at_a_relaxed_volume_eV": {"solution_energy": -0.1, "barrier": -0.07}, "at_the_top": {"neighbours": {"Ru": {"count": 7, "shortest_Å": 2.56, "mean_Å": 2.83}, "Ta": {"count": 5, "shortest_Å": 2.57, "mean_Å": 2.87}}, "charge_e": 1.54, "volume_Å³": 5.0, "moment_μB": 0.0}, "moving_most_across_the_top": "Ru, 2.7 Å from the guest", "at_the_end": {"neighbours": {"Ru": {"count": 5, "shortest_Å": 2.72, "mean_Å": 2.79}, "Ta": {"count": 6, "shortest_Å": 2.72, "mean_Å": 2.8}}, "charge_e": 1.53, "volume_Å³": 5.1, "moment_μB": 0.0}, "jump_Å": 2.51, "neighbours_left_behind": 6, "other_atoms_that_moved_over_1_Å": ["Ru 2.7", "Ta 1.8", "Ru 1.3", "Ta 1.1"], "band": [[0.0, 0.0], [0.2, 0.09], [0.5, 0.21], [0.7, 0.88], [0.9, 1.1], [1.1, 0.96], [1.5, 0.47], [1.9, 0.24], [2.1, -0.01], [2.3, -0.17], [2.5, -0.3]], "other_bands'_tops_eV": ["1.50 (unfinished)", "1.66 (unfinished)", "1.70 (unfinished)", "1.85 (unfinished)"], "moved_with_spin": false, "rise_in_the_cell's_pressure_from_start_to_top_GPa": 0.63}}, {"cell": 2, "took_the_site_of_a_host_atom": "Ta", "solution_energy_eV": {"r²SCAN": -0.36, "PBEsol": -0.15, "RPBE": -0.24}, "barrier_eV": {"r²SCAN": 2.47, "PBEsol": 2.37, "RPBE": 2.28}, "top_over_the_element_eV": {"r²SCAN": 2.11, "PBEsol": 2.22, "RPBE": 2.04}, "end_over_start_eV": {"r²SCAN": 1.55, "PBEsol": 1.42, "RPBE": 1.46}, "log10_of_the_hop's_rate_per_s": {"100 °C": {"r²SCAN": -20.5, "PBEsol": -19.1, "RPBE": -17.9, "spread": 2.6}, "400 °C": {"r²SCAN": -5.4, "PBEsol": -4.6, "RPBE": -3.9, "spread": 1.5}}, "in_r²SCAN": {"start's_distance_from_the_void_Å": 1.9, "at_the_start": {"neighbours": {"Ru": {"count": 5, "shortest_Å": 2.65, "mean_Å": 2.87}, "Ta": {"count": 7, "shortest_Å": 2.86, "mean_Å": 3.07}}, "charge_e": 1.57, "volume_Å³": 5.6, "moment_μB": 0.0}, "host_atoms_displaced_over_1_Å_at_the_start": {"Ru": 1, "Ta": 2}, "rise_in_the_cell's_pressure_on_insertion_GPa": 2.92, "estimated_change_at_a_relaxed_volume_eV": {"solution_energy": -0.18, "barrier": -0.12}, "at_the_top": {"neighbours": {"Ru": {"count": 4, "shortest_Å": 2.44, "mean_Å": 2.57}, "Ta": {"count": 6, "shortest_Å": 2.72, "mean_Å": 2.93}}, "charge_e": 1.5, "volume_Å³": 5.3, "moment_μB": 0.0, "atoms_near": "Ru -2.28 -0.06 -0.87; Ru 1.72 1.63 -0.82; Ru 0.51 1.53 2.01; Ta 2.51 -0.49 0.92; Ta -0.14 -2.73 0.23; Ru -0.65 2.33 -1.31; Ta -1.68 2.18 1.01; Ta -0.85 -1.18 -2.59; Ta -2.55 -0.99 1.40; Ta 0.59 -1.16 2.83"}, "moving_most_across_the_top": "Ta, 3.0 Å from the guest", "at_the_end": {"neighbours": {"Ru": {"count": 4, "shortest_Å": 2.53, "mean_Å": 2.62}, "Ta": {"count": 6, "shortest_Å": 2.73, "mean_Å": 2.82}}, "charge_e": 1.51, "volume_Å³": 5.0, "moment_μB": 0.0}, "jump_Å": 2.66, "neighbours_left_behind": 7, "other_atoms_that_moved_over_1_Å": ["Ta 2.4", "Ru 2.3"], "band": [[0.0, 0.0], [0.1, 0.12], [0.1, 0.3], [0.3, 0.62], [0.7, 1.56], [0.7, 1.84], [1.6, 2.28], [2.3, 2.3], [2.5, 1.55], [2.7, 1.18], [2.7, 1.45]], "band's_warnings": ["neb_end_point"], "other_bands'_tops_eV": ["2.30", "3.10", "3.28 (unfinished)", "3.73 (unfinished)", "5.32 (unfinished)"], "moved_with_spin": false, "rise_in_the_cell's_pressure_from_start_to_top_GPa": 0.84}}, {"cell": 2, "took_the_site_of_a_host_atom": "Ta", "doubts": ["Some of these results are doubtful; see the notes after them."], "solution_energy_eV": {"r²SCAN": 1.08, "PBEsol": 1.16, "RPBE": 1.06}, "barrier_eV": {"r²SCAN": 0.92, "PBEsol": 0.96, "RPBE": 0.86}, "top_over_the_element_eV": {"r²SCAN": 2.0, "PBEsol": 2.12, "RPBE": 1.92}, "end_over_start_eV": {"r²SCAN": -0.68, "PBEsol": -0.88, "RPBE": -0.69}, "log10_of_the_hop's_rate_per_s": {"100 °C": {"r²SCAN": 0.5, "PBEsol": -0.1, "RPBE": 1.3, "spread": 1.4}, "400 °C": {"r²SCAN": 6.3, "PBEsol": 6.0, "RPBE": 6.7, "spread": 0.7}}, "in_r²SCAN": {"start's_distance_from_the_void_Å": 1.9, "at_the_start": {"neighbours": {"Ru": {"count": 7, "shortest_Å": 2.56, "mean_Å": 2.8}, "Ta": {"count": 6, "shortest_Å": 2.86, "mean_Å": 3.15}}, "charge_e": 1.57, "volume_Å³": 5.2, "moment_μB": 0.0, "atoms_near": "Ru 1.22 -2.25 0.11; Ru 0.33 -0.44 2.54; Ru -1.80 1.95 -0.55; Ru 1.11 -0.24 -2.49; Ta 1.11 2.50 -0.83; Ru 2.06 1.56 1.28; Ta -1.76 -0.79 -2.15; Ru -1.75 -2.31 -0.06; Ta -0.78 2.21 1.88; Ta -2.30 -0.73 1.92; Ru 3.11 -0.04 -0.77; Ta 2.96 -0.75 1.75; Ru -0.09 -2.72 -2.24; Ta -0.27 1.76 -3.08"}, "host_atoms_displaced_over_1_Å_at_the_start": {"Ru": 1, "Ta": 1}, "rise_in_the_cell's_pressure_on_insertion_GPa": 2.86, "estimated_change_at_a_relaxed_volume_eV": {"solution_energy": -0.18, "barrier": -0.06}, "at_the_top": {"neighbours": {"Ru": {"count": 7, "shortest_Å": 2.64, "mean_Å": 2.84}, "Ta": {"count": 6, "shortest_Å": 2.86, "mean_Å": 3.09}}, "charge_e": 1.58, "volume_Å³": 5.3, "moment_μB": 0.0}, "moving_most_across_the_top": "Ru, 4.6 Å from the guest", "at_the_end": {"neighbours": {"Ru": {"count": 9, "shortest_Å": 2.57, "mean_Å": 2.97}, "Ta": {"count": 5, "shortest_Å": 2.83, "mean_Å": 3.02}}, "charge_e": 1.57, "volume_Å³": 5.3, "moment_μB": 0.0}, "jump_Å": 2.36, "neighbours_left_behind": 5, "other_atoms_that_moved_over_1_Å": ["Ru 2.3", "Ta 2.1", "Ru 2.1", "Ru 1.6", "Ru 1.3", "Ru 1.2"], "band": [[0.0, 0.0], [0.4, 0.43], [0.8, 0.67], [0.9, 0.96], [1.1, 0.88], [1.4, 0.81], [1.6, 0.74], [2.1, 0.12], [2.3, -0.31], [2.4, -0.5], [2.4, -0.56]], "other_bands'_tops_eV": ["1.27 (unfinished)", "1.65 (unfinished)", "1.73 (unfinished)", "4.16 (unfinished)", "1.34 (unfinished)"], "moved_with_spin": false, "rise_in_the_cell's_pressure_from_start_to_top_GPa": 0.49}, "notes_on_the_results": {"doubts": ["The motion across the top is chiefly that of other atoms, so the barrier of the hopping atom's own step may differ."]}}, {"cell": 3, "solution_energy_eV": {"r²SCAN": 0.87, "PBEsol": 0.83, "RPBE": 0.83}, "barrier_eV": {"PBEsol": 1.63, "RPBE": 1.56}, "top_over_the_element_eV": {"PBEsol": 2.46, "RPBE": 2.39}, "end_over_start_eV": {"PBEsol": 1.57, "RPBE": 1.42}, "log10_of_the_hop's_rate_per_s": {"100 °C": {"r²SCAN": -10.5, "PBEsol": -9.1, "RPBE": -8.2, "spread": 2.3}, "400 °C": {"r²SCAN": 0.2, "PBEsol": 1.0, "RPBE": 1.4, "spread": 1.2}}, "in_r²SCAN": {"start's_distance_from_the_void_Å": 3.4, "at_the_start": {"neighbours": {"Ru": {"count": 4, "shortest_Å": 2.57, "mean_Å": 2.81}, "Ta": {"count": 7, "shortest_Å": 2.69, "mean_Å": 2.92}}, "charge_e": 1.53, "volume_Å³": 5.1, "moment_μB": 0.0, "atoms_near": "Ru -1.58 1.54 1.33; Ru -0.24 0.62 -2.51; Ta 1.57 -1.11 -1.88; Ta 0.61 -0.33 2.64; Ru 1.51 -2.19 0.98; Ta 0.90 2.66 -0.37; Ta -1.43 -2.22 1.06; Ta -2.69 0.28 -1.02; Ta 3.05 -0.19 0.50; Ru 1.24 2.10 2.13; Ta -1.56 -2.13 -2.05; Ru 2.68 1.29 -1.63; Ru -1.53 2.83 -1.35"}, "host_atoms_displaced_over_1_Å_at_the_start": {"Ru": 2, "Ta": 2}, "rise_in_the_cell's_pressure_on_insertion_GPa": 2.19, "estimated_change_at_a_relaxed_volume_eV": {"solution_energy": -0.1, "barrier": -0.06}, "at_the_top": {"neighbours": {"Ru": {"count": 5, "shortest_Å": 2.6, "mean_Å": 2.67}, "Ta": {"count": 6, "shortest_Å": 2.93, "mean_Å": 3.19}}, "charge_e": 1.56, "volume_Å³": 5.6, "moment_μB": 0.0}, "moving_most_across_the_top": "Ta, 2.9 Å from the guest", "at_the_end": {"neighbours": {"Ru": {"count": 5, "shortest_Å": 2.63, "mean_Å": 2.72}, "Ta": {"count": 8, "shortest_Å": 2.98, "mean_Å": 3.32}}, "charge_e": 1.58, "volume_Å³": 5.6, "moment_μB": 0.0}, "jump_Å": 2.19, "neighbours_left_behind": 3, "other_atoms_that_moved_over_1_Å": ["Ta 2.3", "Ta 1.1"], "band": [[0.0, 0.0], [0.2, 0.05], [0.3, 0.16], [0.6, 0.57], [1.0, 1.17], [1.3, 1.63], [1.6, 1.64], [1.9, 1.7], [2.0, 1.66], [2.1, 1.58], [2.2, 1.53]], "other_bands'_tops_eV": ["1.99", "2.25", "1.47 (to no well)", "1.90 (to no well)", "2.25 (unfinished)", "1.90 (unfinished)"], "moved_with_spin": false, "rise_in_the_cell's_pressure_from_start_to_top_GPa": 0.59}}, {"cell": 3, "solution_energy_eV": {"PBEsol": 1.56, "RPBE": 1.46}, "end_over_start_eV": {"PBEsol": -0.22, "RPBE": -0.18}, "log10_of_the_hop's_rate_per_s": {"100 °C": {"r²SCAN": -2.4, "PBEsol": -3.3, "RPBE": -0.5, "spread": 2.8}, "400 °C": {"r²SCAN": 4.7, "PBEsol": 4.2, "RPBE": 5.7, "spread": 1.5}}, "in_r²SCAN": {"start's_distance_from_the_void_Å": 0.6, "at_the_start": {"neighbours": {"Ru": {"count": 5, "shortest_Å": 2.4, "mean_Å": 2.58}, "Ta": {"count": 6, "shortest_Å": 2.64, "mean_Å": 2.96}}, "charge_e": 1.52, "volume_Å³": 4.7, "moment_μB": 0.0}, "host_atoms_displaced_over_1_Å_at_the_start": {}, "rise_in_the_cell's_pressure_on_insertion_GPa": 2.41, "estimated_change_at_a_relaxed_volume_eV": {"solution_energy": -0.12, "barrier": -0.14}, "at_the_top": {"neighbours": {"Ru": {"count": 4, "shortest_Å": 2.56, "mean_Å": 2.86}, "Ta": {"count": 7, "shortest_Å": 2.6, "mean_Å": 2.93}}, "charge_e": 1.52, "volume_Å³": 5.4, "moment_μB": 0.0}, "moving_most_across_the_top": "the guest", "at_the_end": {"neighbours": {"Ru": {"count": 5, "shortest_Å": 2.63, "mean_Å": 2.98}, "Ta": {"count": 8, "shortest_Å": 2.68, "mean_Å": 2.99}}, "charge_e": 1.54, "volume_Å³": 5.3, "moment_μB": 0.0}, "jump_Å": 3.64, "neighbours_left_behind": 6, "other_atoms_that_moved_over_1_Å": ["Ta 1.5", "Ru 1.2", "Ru 1.1"], "band": [[0.0, 0.0], [0.2, 0.01], [0.5, 0.24], [0.9, 0.5], [1.6, 0.87], [2.6, 1.09], [3.2, 0.89], [3.5, 0.41], [3.7, 0.03], [3.7, -0.11], [3.6, -0.36]], "other_bands'_tops_eV": ["1.23", "1.26", "1.59", "1.27 (unfinished)", "1.61 (unfinished)"], "moved_with_spin": false, "rise_in_the_cell's_pressure_from_start_to_top_GPa": 1.14}}], "run_times": ["a search for paths on the learned potential PET-MAD-S 1.6 (101 atoms): 2,709 s on 16 vCPUs (AMD EPYC).", "r²SCAN relaxations and elastic bands in our DFT code, for a guest in a void, 8 runs (101 atoms): 3,182 to 7,450 s each on 16 vCPUs (AMD EPYC, AMD EPYC 9755, Intel Xeon).", "searches for saddles and their ends with a learned potential, and not DFT, 7 runs (101 atoms): 36 to 135 s each on one shared H100.", "r²SCAN relaxations and elastic bands in our DFT code, for a guest in a void, 8 runs (101 atoms): 57 to 132 s each on one H100.", "searches for lower electronic states, and single points in r²SCAN, PBEsol and RPBE, in our DFT code, 4 runs (101 atoms): 154 to 181 s each on one H100.", "a search for paths on the learned potential PET-MAD-S 1.6 (101 atoms): 2,169 s on 4 vCPUs (AMD EPYC).", "searches for lower electronic states, and single points in r²SCAN, PBEsol and RPBE, in our DFT code, 2 runs (101 atoms): 9,651 to 11,004 s each on 16 vCPUs (AMD EPYC 9755, Intel Xeon).", "r²SCAN relaxation of an element's crystal in our DFT code (2 atoms): 7 s on 8 vCPUs (AMD EPYC).", "PBEsol relaxation of an element's crystal in our DFT code (2 atoms): 6 s on 8 vCPUs (AMD EPYC).", "RPBE relaxation of an element's crystal in our DFT code (2 atoms): 7 s on 8 vCPUs (AMD EPYC).", "searches for lower electronic states, and single points in r²SCAN, PBEsol and RPBE, in our DFT code, 3 runs (100 atoms): 46 to 56 s each on one H200."]}